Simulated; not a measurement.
{"formula": "CaBi2F11", "space_group": "Ibam", "property": "relaxed structure and formation energy", "method": {"name": "r²SCAN", "program": "dft", "known_error": "On oxides and halides in our tests, it missed measured formation enthalpies by 0.07 eV per atom and volumes by 1% on average. Its competing phases and elements may have used any of our builds. Put on one zero, their energies agreed within 0.13 meV per atom in nine of ten, but about one magnetic run in fifty ended in another state."}, "notes": ["A learned potential took the relaxation's first steps, and DFT finished it. No distortion of lower symmetry was looked for, except any that an order of spins or orbitals brings, so the crystal may be unstable against one.", "The values with spin–orbit coupling rest on a further run, with no atom moved. All the others leave it out. In our tests on four compounds of Pb, formation energies lay 0.12 eV per atom below measured enthalpies on average without the coupling, and 0.03 below with it.", "The hull is built from a list of measured and predicted phases of these elements, in the same method. Most of those were relaxed by a learned potential and then loosely by DFT, which in a few left the potential's cell as it was.", "Without spin–orbit coupling, which lowers free atoms of Tl, Pb, Bi and Po, the cohesive energy is too high.", "The states at the Fermi level are averaged over about 0.1 eV.", "A label such as F1 counts that element's sites, in the structure's order.", "The formation energy is relative to fcc Ca, rhombohedral Bi and F₂ molecules.", "Our list of phases has no other structure of this formula, so none was compared."], "caution": "Some of these results are doubtful; see the notes after them.", "structure": {"cell": {"a": 8.078, "b": 10.159, "c": 10.775}, "sites": [["Ca", "4a", 0, 0, 0.25], ["Bi", "8j", 0.1435, 0.3186, 0], ["F", "4d", 0.5, 0, 0], ["F", "8j", 0.1281, 0.7159, 0], ["F", "16k", 0.1025, 0.184, 0.1403], ["F", "16k", 0.2327, 0.0722, 0.3672]], "relaxed_in": "r²SCAN", "before_relaxation": {"source": "a calculated one from the Alexandria database", "space_group": "Ibam", "cell": {"a": 8.205, "b": 10.307, "c": 10.985}, "sites": [["Ca", "4a", 0, 0, 0.25], ["Bi", "8j", 0.1436, 0.3183, 0], ["F", "4d", 0.5, 0, 0], ["F", "8j", 0.1278, 0.7147, 0], ["F", "16k", 0.1022, 0.1828, 0.1402], ["F", "16k", 0.2343, 0.0722, 0.3661]]}}, "values": {"formation_energy_eV_per_atom": -2.512, "energy_above_hull_meV_per_atom": 60, "cohesive_energy_eV_per_atom": 3.68, "band_gap_eV": 0.0, "states_at_fermi_level_per_eV_per_atom": 0.22, "unenhanced_sommerfeld_coefficient_mJ_per_K2_per_mol_of_atoms": 0.51, "density_g_per_cm3": 5.01, "volume_Å3_per_atom": 15.79, "magnetic_order": "none", "formation_energy_with_spin_orbit_eV_per_atom": -2.431, "band_gap_with_spin_orbit_eV": 0.0, "states_at_fermi_level_with_spin_orbit_per_eV_per_atom": 0.22, "dimensions_of_bonding": 3, "is_polar": false, "nearest_neighbours_Å": {"Bi–F": 2.06, "Ca–F": 2.36}, "neighbours": {"Ca": "8 F (4 at 2.36 and 4 at 2.38 Å) [CaF₈ square antiprism]", "Bi": "7 F at 2.06 to 2.22 Å", "F1": "2 Bi at 2.18 Å (180° apart)", "F2": "2 Bi at 2.12 and 2.22 Å (160° apart)", "F3": "1 Bi at 2.06 Å and 1 Ca at 2.36 Å", "F4": "1 Bi at 2.07 Å and 1 Ca at 2.38 Å"}, "lowest_mixture_of_other_formulas": [{"formula": "CaBi2F12", "space_group": "P-1", "share_of_atoms": 0.536, "formation_energy_eV_per_atom": -2.447, "structure_is_by_analogy": true}, {"formula": "CaBiF7", "space_group": "P2_12_12", "share_of_atoms": 0.321, "formation_energy_eV_per_atom": -2.762, "structure_is_from": "our own calculations"}, {"formula": "BiF3", "space_group": "Pnma", "share_of_atoms": 0.143, "formation_energy_eV_per_atom": -2.612, "structure_is_from": "the Materials Project"}], "energy_above_that_mixture_meV_per_atom": 60}, "notes_on_the_results": {"notes": ["Through its 8 F, Ca shares corners with 8 Bi. Through its 7 F, Bi shares corners with 4 Ca and 3 Bi.", "No moments survive from a start with parallel spins.", "Its Fermi level lies about 0.9 eV above a gap of about 1.3 eV, with 2 electrons between them for every 28 atoms.", "By the formula's charges, its Bi has a partly filled s shell, so in the real crystal those ions may split into two valences and open a gap. In our tests BaBiO₃, SrBiO₃ and BiO₂ were metals with one Bi site, but had gaps in lower forms with two."]}, "run_times": {"relaxation_and_ground_state": ["The learned potential PET-MAD, first guess at the structure, which DFT may not use (28 atoms): 15 s on 4 vCPUs (AMD EPYC).", "r²SCAN single point, 2 runs (28 atoms): 17 s (45 k-points, light settings) and 31 s (3×3×3 k-mesh, spin-polarised) on 4 vCPUs (AMD EPYC).", "r²SCAN single point, 2 runs (28 atoms): 9 s (45 k-points, spin-polarised, light settings) and 19 s (6×6×6 k-mesh) on 16 vCPUs (AMD EPYC).", "r²SCAN relaxation (28 atoms, 96 k-points, 5 steps): 18 s on 16 vCPUs (AMD EPYC).", "r²SCAN single point with band energies (28 atoms, 96 k-points, bands at 107 k-points): 27 s on 16 vCPUs (AMD EPYC).", "r²SCAN single point with density of states (28 atoms, 45 k-points, 360-point k-mesh for the density of states): 20 s on 16 vCPUs (AMD EPYC).", "r²SCAN+SOC single point with density of states (28 atoms, 45 k-points, 360-point k-mesh for the density of states): 50 s on 16 vCPUs (AMD EPYC).", "Together these used 42 vCPU-minutes."]}}